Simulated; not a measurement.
{"formula": "NpCl3F", "space_group": "C2/m", "property": "magnetic ordering temperature, exchange couplings and magnons", "method": {"name": "r²SCAN+rVV10 fit to collinear orders' energies, with a classical Monte Carlo", "program": "The DFT code and UppASD 6.0.2", "known_error": "Our tests had too few crystals with such spins to give its error."}, "notes": ["The couplings are from the energies of collinear orders, with the relaxed crystal held. 19 runs were made, in cells of up to 20 atoms. The k-meshes have 24 to 48 points.", "The Curie–Weiss temperature is much rougher than an ordering temperature, and can have the wrong sign where couplings compete.", "With the same couplings, quantum spins S would have mean-field and Curie–Weiss temperatures (S + 1)/S times as large as these classical ones.", "The remaining notes are on the crystal's structure and ground state.", "A partly filled 5f shell has several states in r²SCAN, and a calculation can end in one that is up to 0.1 eV per atom above the lowest, with another gap and another ranking of the magnetic orders.", "The ground state's moments on neptunium are the spins alone, without the orbital moments that spin–orbit coupling brings. The real moments on neptunium, and their order, may be quite different, or they may vanish.", "r²SCAN puts the filled 5f levels of neptunium too high and the empty ones too low, so the real gap may be much wider than r²SCAN's, as it was by 1.5 to 2 eV in our tests of three dioxides.", "r²SCAN+rVV10 can choose the wrong magnetic order, or give one to a crystal that really has none."], "caution": "Some of these results are doubtful; see the notes after them.", "values": {"curie_temperature_K": null}, "structure": {"cell": {"a": 10.482, "b": 8.396, "c": 5.484, "beta": 104.71}, "sites": [["Np", "4i", 0.2076, 0, 0.4229], ["Cl", "4i", 0.0836, 0, 0.7942], ["Cl", "8j", 0.1294, 0.3, 0.259], ["F", "4i", 0.3457, 0, 0.2286]], "relaxed_in": "r²SCAN+rVV10", "starting_structure": "a calculated one, made by putting other elements into a structure from the Materials Project or the Crystallography Open Database and relaxing it with the learned potential PET-OMat"}, "ground_state": {"method": "r²SCAN+rVV10", "program": "dft", "energy_above_hull_meV_per_atom": 36, "magnetic_order": "ferromagnetic"}, "notes_on_the_results": {"notes": ["The fit is too poor for any of the figures below to be given as a value. Such a misfit comes from couplings of more than two spins, from orbitals that are filled differently in different orders, or from longer couplings than could be fitted.", "They are fitted to E = −Σ J e·e over pairs of unit vectors, so a positive J favours parallel spins. There are 7 couplings, out to 6.7 Å, which take in those of longer bonds. Of the couplings, 6 are too small to tell from none, and taken as none. The fit misses the energies by 7.9 meV per spin, where those energies span 34 meV per spin. The spins are Np 3.0 μB, by the orders' net moments. Spin–orbit coupling is left out, and the functional describes the f moments of Np badly, so what follows may be far from the truth.", "The chief couplings in meV, each with the first atom's number of such neighbours: Np–Np +2.49 (2 at 4.33 Å).", "All of one atom's couplings add up to: Np +4.98 meV.", "In the model this order is stable against every small turn, so no spiral, canting or other order lies lower.", "In a classical Monte Carlo (UppASD) it orders at 0.58 K, against 19 K in mean field. Its couplings of over a twentieth of the strongest join the spins only into chains. The Monte Carlo's figure then rests on what little holds the order together, and on the shape of the sample that was simulated, so it isn't given as a value. Whether and where the real crystal orders would also depend on quantum fluctuations and on the anisotropy, which is left out. The Curie–Weiss temperature is +19 K for these classical spins.", "Magnons, by UppASD's linear spin-wave theory without anisotropy: their band is 6.6 meV wide, and some spins twist almost freely, at least in one direction, so no stiffness is given for the long waves.", "The remaining notes are on the crystal's structure and ground state.", "The crystal's relaxation moved far from the starting structure."]}, "run_times": {"this_property": ["r²SCAN+rVV10 single point, 2 runs (10 atoms, 48 k-points, spin-polarised): 1.9 to 6.8 min each on 4 vCPUs (Intel Xeon).", "r²SCAN+rVV10 single point, 17 runs (20 atoms, spin-polarised): from 46 s to 4.0 min (both of those: 24 k-points) on 16 vCPUs (Intel Xeon), summing to 28 min.", "UppASD, classical Heisenberg Monte Carlo temperature scan with the model's ground state and spin waves (2 spins and 2 couplings per cell, supercells of some thousands of spins): 25 s on 16 vCPUs (Intel Xeon).", "Together these used 8.3 vCPU-hours."]}}